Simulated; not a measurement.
{"formula": "Ca2Sc2Bi2As", "space_group": "I4/mmm", "property": "optical response and colour of a metal", "method": {"name": "r²SCAN+rVV10", "program": "dft", "known_error": "In our tests on 21 metals, its reflectance near 633 nm missed the measured one by 4 percentage points in the median, but by 19 to 28 in copper, TiN and AuAl₂, and in an earlier test by 38 in VN."}, "notes": ["The spectrum is that of independent particles, without local fields or spin–orbit coupling. The free electrons' damping isn't calculated, but taken as 0.1 eV. The transitions between bands are smeared by 0.1 eV, and their lifetimes, which would smooth peaks and dips, are left out.", "A reflectance is a flat surface's at normal incidence, and the colour is that of its mirror reflection in daylight. They and ε are means over polarisations. The film is free-standing and has that mean ε, and the sunlight is AM1.5G. The sphere is far smaller than the wavelength, and a value for a range is a mean over photon energy. The dip is the lowest clear local minimum from 390 to 750 nm, and its place is only rough.", "The lowest plasmon is taken as the first energy at which ε₁ rises through zero with an ε₂ under 2, or under 5 if that zero is sharp. The strongest peak of energy loss can lie far higher. Over 8 eV ε₁ often grazes zero, so the plasmon can be many eV wide, and another zero could have counted. Its energy hasn't been tested against measurement."], "structure": {"cell": {"a": 4.998, "c": 16.322}, "sites": [["Ca", "4e", 0, 0, 0.1741], ["Sc", "4c", 0, 0.5, 0], ["Bi", "4e", 0, 0, 0.3701], ["As", "2a", 0, 0, 0]], "relaxed_in": "r²SCAN+rVV10", "starting_structure": "a calculated one from the Alexandria database"}, "values": {"unscreened_plasma_energy_of_free_electrons_eV": 2.29, "least_unscreened_plasma_energy_over_polarisations_eV": 0.91, "polarisation_of_plasmon_and_onset": "across c", "lowest_plasmon_eV": 13.3, "interband_onset_eV": null, "reflectance_percent": {"450 nm": 44, "550 nm": 38, "633 nm": 39, "650 nm": 40}, "permittivity_at_633_nm": {"ε1": 8.5, "ε2": 11}, "dip_in_reflectance": {"wavelength_nm": 400, "reflectance_percent": 42}, "interband_ε2": {"0.5 eV": 12, "0.75 eV": 7.7, "1 eV": 6.7, "1.25 eV": 7.7, "1.5 eV": 8.6, "2 eV": 10, "3 eV": 13, "5 eV": 5.8}, "colour_CIELAB": {"L*": 69, "a*": 0, "b*": -6, "C*": 6}, "sunlight_absorbed_by_an_opaque_piece_percent": 60, "daylight_through_a_10_nm_film_percent": 36, "width_of_hyperbolic_range_eV": 0.18, "absorption_of_a_small_sphere_in_water_um2_per_um3": {"400 to 700 nm": 12, "700 to 1350 nm": 5.1}, "mean_interband_ε2_from_800_to_2500_nm": 8.1}, "ground_state": {"method": "r²SCAN+rVV10", "program": "dft", "energy_above_hull_meV_per_atom": 120, "magnetic_order": "none"}, "notes_on_the_results": {"notes": ["The free electrons' plasma energy is 2.29 eV (2.7 across c and 0.9 along c). The plasmon is given for light polarised across c, where the crystal conducts best. That polarisation's ε₁ first rises through zero at 0.84 eV, but with an ε₂ of 9.2 that is too damped to count as a plasmon. The lowest zero that is sharp, or has little loss, is the plasmon at 13.30 eV.", "Up to 8 eV, the mean ε₂ of the transitions between bands has a local peak of 15 at 2.6 eV. For light polarised across c, the ε₂ of the transitions between bands is already over 1 at 0.3 eV, the lowest energy that is looked at, so no onset is given. A clear window, in which it stays under 1 just above the plasmon, is looked for only where the plasmon lies under 5 eV.", "At 633 nm, depending on the polarisation, it reflects 40% across c and 36% along c, a contrast of 4 points.", "Between 0.5 and 5 eV, a small sphere of it in water absorbs with its most prominent peak at 0.83 eV, where its cross-section for each volume is 6.1 μm² per μm³ and ε is −0.38 + 9.4i for the polarisation that absorbs most. By 5 eV that cross-section has risen further, to 89. The sphere's plasmon needs ε₁ near −3.5 and a small ε₂.", "From 0.33 eV to 0.51 eV the crystal is hyperbolic: ε₁ is negative for one polarisation and positive for another, and in both larger in size than ε₂. The loss matters least at 0.36 eV, where ε is −48 + 35i across c and 10 + 7.7i along c. Its lower end is set by the positive ε₁, and just beyond it ε is 8.5 + 8.6i along c. Its upper end is set by the negative ε₁, and just beyond it ε is −18 + 19i across c."]}, "run_times": {"this_property": ["r²SCAN+rVV10 single point with independent-particle optics (7 atoms, 288 k-points, 144-point k-mesh for the optics, 122 bands, k·p interpolation between the k-points): 94 s on 4 vCPUs (Intel Xeon)."]}}